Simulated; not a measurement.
{"formula": "KScS2", "space_group": "R-3m", "property": "Seebeck coefficient against doping and temperature", "of": {"carriers": "holes"}, "method": {"name": "Boltzmann equation at a constant relaxation time, on HSE06's bands with spin–orbit coupling, as our own script fitted them to its levels and r²SCAN's", "program": "The DFT code and BoltzTraP2 26.3.1", "known_error": "In our only tests with gaps over 1 eV in r²SCAN, on three oxides and TiCoSb, whose gaps reach 2.2 eV, it fell short of all 14 measured coefficients, typically by a third."}, "notes": ["BoltzTraP2 interpolated the bands from 273 k-points that symmetry leaves distinct, and misses further points near the edges by about 1 meV.", "Each mass is that of one parabolic band with as many holes and the same conductivity or Seebeck coefficient.", "While one sign of carrier conducts, the coefficient depends on how the relaxation time changes with energy, and not on its length. The second set of values has scattering in proportion to the density of states, which in doped crystals missed measurements by more, nearly always falling short, and sometimes had the wrong sign.", "The highest power factor is sought among the dopings of 10¹⁷ to 10²¹ per cm³ that give the coefficient the carriers' own sign, and leave the Fermi level within 0.5 eV of the gap.", "Doping only moves the Fermi level in the static crystal's bands, which is crude at 10²¹ per cm³. Phonon drag and polarons are left out, and whether the crystal can be so doped or so heated isn't calculated.", "The remaining notes are on the crystal's structure and ground state.", "The gap in r²SCAN is typically 20 to 30% too narrow, by our tests."], "caution": "Some of these results are doubtful; see the notes after them.", "values": {"net_doping_per_cm3": [1e+18, 1e+19, 1e+20, 1e+21], "seebeck_coefficient_microvolt_per_K": {"300 K": [509, 317, 162, 43], "600 K": [632, 435, 246, 79], "900 K": [687, 489, 294, 115]}, "seebeck_coefficient_with_scattering_by_density_of_states_microvolt_per_K": {"300 K": [409, 220, 83, 34], "600 K": [543, 348, 174, 51], "900 K": [615, 418, 229, 68]}, "seebeck_coefficient_by_axis_microvolt_per_K": {"a": {"300 K": [511, 319, 164, 44], "600 K": [634, 437, 248, 78], "900 K": [687, 489, 294, 112]}, "c": {"300 K": [480, 286, 116, 8], "600 K": [576, 379, 191, 141], "900 K": [683, 486, 302, 229]}}, "conductivity_over_relaxation_time_1e18_per_ohm_m_s": {"300 K": [0.037, 0.37, 3.4, 31], "600 K": [0.033, 0.33, 3.2, 29], "900 K": [0.03, 0.3, 3.0, 26]}, "conductivity_over_relaxation_time_by_axis_1e18_per_ohm_m_s": {"a": {"300 K": [0.053, 0.52, 4.8, 46], "600 K": [0.048, 0.48, 4.7, 43], "900 K": [0.044, 0.44, 4.4, 38]}, "c": {"300 K": [0.0061, 0.059, 0.46, 1.1], "600 K": [0.0037, 0.036, 0.32, 1.5], "900 K": [0.0029, 0.028, 0.27, 2.3]}}, "fermi_level_below_the_valence_band_top_eV": {"300 K": [-0.08, -0.02, 0.06, 0.24], "600 K": [-0.23, -0.11, 0.02, 0.23], "900 K": [-0.41, -0.23, -0.05, 0.21]}, "conductivity_mass_in_electron_masses": {"300 K": [0.76, 0.77, 0.84, 0.91], "600 K": [0.85, 0.85, 0.87, 0.98], "900 K": [0.93, 0.93, 0.94, 1.1]}, "seebeck_mass_in_electron_masses": {"300 K": [1.1, 1.2, 1.5, 1.4], "600 K": [1.5, 1.5, 1.5, 1.4], "900 K": [1.5, 1.5, 1.5, 1.4]}, "highest_power_factor_over_relaxation_time_1e10_W_per_m_K2_s": {"300 K": 11, "600 K": 26, "900 K": 39}, "doping_at_that_power_factor_per_cm3": {"300 K": 3e+20, "600 K": 4e+20, "900 K": 5e+20}, "seebeck_coefficient_at_that_power_factor_microvolt_per_K": {"300 K": 107, "600 K": 149, "900 K": 165}, "gap_of_these_bands_eV": 2.78}, "structure": {"cell": {"a": 3.827, "c": 21.758}, "sites": [["K", "3a", 0, 0, 0], ["Sc", "3b", 0, 0, 0.5], ["S", "6c", 0, 0, 0.231]], "relaxed_in": "r²SCAN", "starting_structure": "a measured one from the Crystallography Open Database"}, "ground_state": {"method": "r²SCAN", "program": "dft", "energy_above_hull_meV_per_atom": 0, "magnetic_order": "none"}, "notes_on_the_results": {"notes": ["The bands are r²SCAN's, corrected by a fit to HSE06's own levels at 58 k-points. Near the edges the fit misses a point that is left out of it by about 1 meV, on average.", "The bands have a gap of 2.78 eV, against a gap of 2.10 eV in r²SCAN with spin–orbit coupling.", "Within 0.3 eV of their top, the valence bands have maxima at Γ (one valley) and at Γ (one valley, 0.07 eV lower).", "The values without an axis are for grains of all orientations side by side. It can conduct under 5% as well along c as it does at best, so the coefficient there is of little use."]}, "run_times": {"this_property": ["r²SCAN+SOC single point with band energies, 4 runs (4 atoms, 108 k-points): from 5 s (bands at 4 k-points) to 14 s (bands at 50 k-points) on 4 vCPUs (AMD EPYC), summing to 32 s.", "r²SCAN+SOC single point with band energies, 2 runs (4 atoms, 108 k-points): 7 s (bands at 151 k-points) and 8 s (bands at 110 k-points) on 16 vCPUs (AMD EPYC).", "Gaussian-process model of a hybrid's correction to the bands, 3 runs: 1 s each on 4 vCPUs (AMD EPYC), summing to 3 s.", "HSE06+SOC single point with band energies, 2 runs (4 atoms, 50 k-points, light settings): 22 s (bands at 20 k-points) and 29 s (bands at 28 k-points) on 16 vCPUs (AMD EPYC).", "BoltzTraP2, band interpolation and Boltzmann transport (4 atoms, 6 bands, 273 irreducible k-points): 5 s on 4 vCPUs (AMD EPYC).", "BoltzTraP2, band interpolation and search for valleys (4 atoms, 6 bands, 273 irreducible k-points): 3 s on 4 vCPUs (AMD EPYC).", "Together these used 20 vCPU-minutes."]}}